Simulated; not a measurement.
{"formula": "Bi6MnSe10", "space_group": "R-3m", "property": "relaxed structure and formation energy", "method": {"name": "r²SCAN+rVV10", "program": "dft", "known_error": "On layered crystals in our tests, it missed measured formation enthalpies by 0.08 eV per atom and volumes by 1.9% on average. Its competing phases and elements may have used one too. Put on one zero, their energies agreed within 0.13 meV per atom in nine of ten, but about one magnetic run in fifty ended in another state."}, "notes": ["A learned potential took the relaxation's first steps, and DFT finished it. No distortion of lower symmetry was looked for, except any that an order of spins or orbitals brings, so the crystal may be unstable against one.", "The hull is built from a list of measured and predicted phases of these elements, in the same method. Most of those were relaxed by a learned potential and then loosely by DFT, which in a few left the potential's cell as it was.", "In our tests the cohesive energies of 22 transition metals missed by 0.4 eV per atom on average, and a compound carries its elements' errors in proportion.", "Without spin–orbit coupling, which lowers free atoms of Tl, Pb, Bi and Po, the cohesive energy is too high.", "A label such as Bi1 counts that element's sites, in the structure's order.", "Our list of phases has no other structure of this formula, so none was compared.", "Without spin–orbit coupling, the gap in r²SCAN+rVV10 of a compound of Pb, Bi or Po can be far wider than the real one, as it is in PbTe and Bi₂Te₃.", "r²SCAN+rVV10 can choose the wrong magnetic order, or give one to a crystal that really has none."], "caution": "Some of these results are doubtful; see the notes after them.", "structure": {"cell": {"a": 4.109, "c": 97.428}, "sites": [["Bi", "6c", 0, 0, 0.2372], ["Bi", "6c", 0, 0, 0.2983], ["Bi", "6c", 0, 0, 0.4694], ["Mn", "3a", 0, 0, 0], ["Se", "6c", 0, 0, 0.051], ["Se", "6c", 0, 0, 0.1161], ["Se", "6c", 0, 0, 0.1811], ["Se", "6c", 0, 0, 0.3478], ["Se", "6c", 0, 0, 0.4133]], "relaxed_in": "r²SCAN+rVV10", "before_relaxation": {"source": "a guess, made by putting other elements into another crystal's structure, and relaxing or resizing it with learned potentials", "space_group": "R-3m", "cell": {"a": 4.111, "c": 103.483}, "sites": [["Bi", "6c", 0, 0, 0.2364], ["Bi", "6c", 0, 0, 0.3], ["Bi", "6c", 0, 0, 0.4682], ["Mn", "3a", 0, 0, 0], ["Se", "6c", 0, 0, 0.0484], ["Se", "6c", 0, 0, 0.1158], ["Se", "6c", 0, 0, 0.1833], ["Se", "6c", 0, 0, 0.3471], ["Se", "6c", 0, 0, 0.415]]}}, "values": {"formation_energy_eV_per_atom": -0.489, "energy_above_hull_meV_per_atom": 8, "cohesive_energy_eV_per_atom": 3.18, "band_gap_eV": 0.69, "gap_is_direct": false, "least_direct_gap_eV": 0.7, "density_g_per_cm3": 7.34, "volume_Å3_per_atom": 27.93, "magnetic_order": "ferromagnetic", "kind_of_order_is_decided_in_this_method": false, "net_moment_μB_per_formula_unit": 5.0, "dimensions_of_bonding": 2, "is_polar": false, "nearest_neighbours_Å": {"Mn–Se": 2.76, "Bi–Se": 2.84}, "neighbours": {"Bi1, Bi2 and Bi3": "6 Se at 2.84 to 3.11 Å [BiSe₆ octahedron, angles 83 to 93°]", "Mn": "6 Se at 2.76 Å [MnSe₆ octahedron, angles 84 to 96°]", "Se1, Se3 and Se5": "3 Bi at 2.84 to 2.85 Å", "Se2": "6 Bi at 3.07 Å", "Se4": "3 Mn at 2.76 Å and 3 Bi at 3.11 Å"}, "lowest_mixture_of_other_formulas": [{"formula": "Bi2Se3", "space_group": "R-3m", "share_of_atoms": 0.882, "formation_energy_eV_per_atom": -0.439, "structure_is_from": "the Materials Project"}, {"formula": "MnSe", "space_group": "P6_3/mmc", "share_of_atoms": 0.118, "formation_energy_eV_per_atom": -0.93, "structure_is_from": "the Materials Project"}], "energy_above_that_mixture_meV_per_atom": 8}, "notes_on_the_results": {"notes": ["Another state ties with parallel spins, which are shown by convention.", "The lowest orders that were compared lie within 1 meV per magnetic atom of each other, so in this method the crystal would order only below about 10 K, if at all, unless other pairs of spins couple more strongly.", "Through their 6 Se, Bi1 and Bi3 each share edges with 9 Bi, and corners with 3 Bi (Bi–Se–Bi 180°). Through its 6 Se, Bi2 shares edges with 6 Bi and 3 Mn, and corners with 3 Mn. Through its 6 Se, Mn shares edges with 6 Bi and 6 Mn, and corners with 6 Bi.", "The strongest bonds, judged by their lengths, form layers, and the shortest contact between those is Se–Se at 3.68 Å.", "The formation energy is relative to rhombohedral Bi, antiferromagnetic δ-Mn (lower in r²SCAN+rVV10 than its usual form) and trigonal Se.", "The magnetic order is undecided, since the lowest states are too close to rank with confidence.", "The band gap runs from the top of the valence bands at Γ in the minority spin to the bottom of the conduction bands at Γ in the other. The least direct gap within one spin lies at Γ. The calculation leaves out spin–orbit coupling, which may narrow or close its gap. In our tests on 266 insulators with bismuth, it took 0.45 eV off the gap in the median, and up to 1.7.", "Its bands and formation energy have no values with spin–orbit coupling, since the run with it ended with other moments than the run without, which may or may not be the coupling's doing. In r²SCAN+rVV10 their gaps are none with it and 0.69 eV without it, on their own k-mesh."]}, "run_times": {"relaxation_and_ground_state": ["The learned potential PET-OMat, first guess at the structure, which DFT may not use (17 atoms): 11 s on 4 vCPUs (Intel Xeon).", "r²SCAN+rVV10 single point, 11 runs (spin-polarised): from 10 s (17 atoms, 64 k-points, light settings) to 3.1 min (68 atoms, 64 k-points, light settings) on 16 vCPUs (AMD EPYC), summing to 6.1 min.", "r²SCAN+rVV10 relaxation, 5 runs (spin-polarised): from 19 s (17 atoms, 100 k-points, 2 steps) to 3.8 min (68 atoms, 24 k-points, 6 steps) on 16 vCPUs (AMD EPYC), summing to 6.8 min.", "r²SCAN+rVV10 single point with band energies, 3 runs (17 atoms, spin-polarised): from 16 s (49 k-points, bands at 10 k-points) to 29 s (100 k-points, bands at 48 k-points) on 16 vCPUs (AMD EPYC), summing to 62 s.", "r²SCAN+rVV10+SOC single point with band energies (17 atoms, 49 k-points, bands at 10 k-points): 18 min on 16 vCPUs (AMD EPYC).", "Together these used 8.6 vCPU-hours."]}}